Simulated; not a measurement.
{"step": "Rh(acac)(cod)* → Rh(CH3C(O)CHC(CH2)O)(cod)* + H*", "covered_by": "O*, 8 in the cell, or 5.1 a nm²", "abbreviations": {"acac": "acetylacetonate, C5H7O2", "cod": "1,5-cyclooctadiene, C8H12"}, "face": "Rh(111)", "about": "Part of a network of reactions for the thermal atomic layer deposition of Rh on itself. The slab was cut from the crystal at rev-vdW-DF2's lattice (a = 3.811 Å), and is 6.6 Å thick, with its lowest 50% of atoms held. In rev-vdW-DF2's tests of this slab with Cl, CO and an adatom, a finer k-mesh than the energies' moved an energy of adsorption by up to 0.01 eV (0.6%), a wider cell (where the site was the same) by 0.04 eV (2.1%), and more held layers by 0.06 eV (3.0%), where the percentages are of those energies' mean size. The clean slab has no moment in rev-vdW-DF2, but r²SCAN+rVV10 has a magnetic state that is 3 meV an atom lower, which isn't used.", "method": "Plane-wave PAW DFT in our DFT code. rev-vdW-DF2 made the structures and vibrations, from starts that learned potentials proposed, and r²SCAN+rVV10, optB88-vdW and RPBE are single points on those structures. optB88-vdW is close kin to rev-vdW-DF2, so their agreement shows little. RPBE has no dispersion, so it binds large fragments too weakly, to the slab and to each other. A star marks what is adsorbed. Energies are electronic, with no zero-point energy unless they say so. PET-MAD ran with D3 dispersion. The slab is Rh100, with its lowest 50 atoms held, in a cell of 1.57 nm² by 27.5 Å, with a dipole correction. Its k-mesh is 2×2 shifted for structures and 3×3 for energies, which are extrapolated from a Gaussian smearing of 0.2 eV. Each energy had a search for lower electronic states. rev-vdW-DF2's also tested for a magnet, and the other methods have spin only where it found one. In a bond or a structure the slab's atoms are marked (s) and the layer's (l), and z is from the slab's highest atom under the layer alone. Atoms count as bonded within 1.22 times the sum of their covalent radii plus 0.1 Å, and hollows of different stacking aren't told apart. Wavenumbers are with the slab held still, so by the reduced mass the stretch of a bond to one of its atoms is too low, by up to about half where that atom is much the lighter. The layer is held still too, so the stretch of a heavy atom's bond to one of its light atoms can be several times too low. The layer's copies are spectators, and whatever the equation names is added to them. Every structure has that same count, which stay whole on the slab but are arranged anew, and its energy is taken against the layer alone, as its own search arranged it, which needn't be the lowest way. What is added can squeeze the spectators into the rest of a small cell, which can cost more than on a wide face at this coverage. Only a metal atom that is added, bare or in a complex, may bond to spectators, and not if one of its ligands is their like. Any other bond to one counts as another species, and so as another step. Whether such a layer would form, or last at a process's temperature, isn't tested here. Each reactant and product is at its lowest found, in a cell of its own with the whole layer. But Rh(acac)(cod)* was sought by landing the free molecule, so a lower form may lie behind a barrier. A path may pass through such a form, and the values still count from the given one.", "the_layer_alone_in_rev-vdW-DF2": {"copies_by_their_bonds": {"O to 3 Rh": 8}}, "search": "The learned potential PET-MAD began 18 scans and 40 guesses with the bonds half made, tried tops in 64 further arrangements of the spectators, and refined the lowest. DFT tried 3 of its lowest paths, and a lower one may exist. Moves between sites, of the spectators too, are taken to be faster than the step.", "known_errors": ["Against 15 barriers of small molecules on Ru, Rh, Ir and NiAl, derived from measurements (three are those of functionals that match molecular beams, one of them RPBE), the mean absolute error was 0.41 eV (46% of the mean size) in rev-vdW-DF2, 0.50 (55%) in r²SCAN+rVV10, 0.35 (39%) in optB88-vdW and 0.16 (18%) in RPBE. On average rev-vdW-DF2 put the 7 from the gas 0.56 eV (77%) too low, the 5 splittings on the surface 0.29 eV (31%) too low and the 3 recombinations 0.28 eV (22%) too high. In rev-vdW-DF2, 29 differences between them of over 0.2 eV (0.87 on average) were 58% off, and 86% had the right sign. So rev-vdW-DF2 missed our pass mark (0.2 eV and 25%, with differences under 50% off and 85% right in sign). RPBE met it. Trends between faces are barely tested. No measured case had a halogen, a precursor or a large ligand, or was on Mo or a silicide.", "In all 26 whole reactions that were checked against tabulated enthalpies (of metal halides, carbonyls and RuO₄), all four methods put the way from the gaseous precursor to the film too far uphill, by a mean 1.6 to 1.9 eV a molecule (47% to 57% of the mean size). Their spread doesn't show this error, and how it's shared among the steps is unknown.", "That check is of clean faces. Among spectators only two values were checked, water's binding among O on Ru and CO's barrier to burning among O on Rh (with 0.44 of a layer, against the measured 0.5), and the mean absolute error was 0.18 eV (20% of the mean size) in rev-vdW-DF2, 0.33 (37%) in r²SCAN+rVV10, 0.18 (21%) in optB88-vdW and 0.27 (30%) in RPBE. These are too few for a pass.", "A lower arrangement may exist. A fragment that is no step's reactant has seldom had such a start.", "Of 161 random states and tops on covered faces, a search twice as long from another seed found one lower by over 0.1 eV for 29 (18%), by 1.12 eV at most, and only a higher one for 25. It found one for 1 of the 2 that had none.", "In 14 random cases with no spin in the narrower cells, VASP's r²SCAN+rVV10 gave the saddles' heights over their two ends within 0.008 eV of this program's on average (1.0% of their mean size), and 0.04 eV at worst."], "outcome": "The top is a saddle that was converged on DFT's forces, with a negative curvature along its mode. DFT relaxations from its two sides gave the structures before and after it. Those could stop at 0.05 eV/Å, so either may be a shelf and no true minimum.", "top_above_the_reactants_eV": {"covered": {"rev-vdW-DF2": 0.56, "r²SCAN+rVV10": 0.59, "optB88-vdW": 0.64, "RPBE": 0.5, "range": "0.14 eV, 24% of their mean size (0.08 eV without RPBE)"}, "clean": {"rev-vdW-DF2": 0.44, "r²SCAN+rVV10": 0.38, "optB88-vdW": 0.55, "RPBE": 0.55}}, "top_above_the_free_molecule_eV": {"covered": {"rev-vdW-DF2": -1.32, "r²SCAN+rVV10": -2.09, "optB88-vdW": -1.37, "RPBE": 2.11, "range": "4.20 eV, 244% of their mean size (0.77 eV without RPBE)", "signs": "differ, but only by RPBE's"}, "clean": {"rev-vdW-DF2": -2.24, "r²SCAN+rVV10": -2.99, "optB88-vdW": -2.2, "RPBE": 1.06}}, "rise_of_the_top_from_the_clean_face_eV": {"rev-vdW-DF2": 0.92, "r²SCAN+rVV10": 0.9, "optB88-vdW": 0.83, "RPBE": 1.06, "range": "0.23 eV, 25% of their mean size (0.09 eV without RPBE)", "signs": "agree"}, "rates": {"about": "By transition-state theory, at kT/h over the highest in free energy of the top and the two sides, with no tunnelling, diffusion or count of equivalent paths. Where two fragments meet, a constant is per site, and is to be multiplied by both coverages. The adsorbate's atoms vibrate harmonically on a rigid slab, with imaginary modes and those under 50 cm⁻¹ raised to that, which understates the entropy of what is loosely bound. They leave out the layer's own vibrations and the entropy of its arrangements. The products apart have no energy here, so no rise to them is counted.", "°C": [200, 300, 400], "forward": {"rev-vdW-DF2_zero_point_change_to_the_top_eV": -0.13, "rev-vdW-DF2_prefactor_over_the_top_at_300_°C_per_s": "3.8e+12", "log10_rate_constant_per_s": {"rev-vdW-DF2": [8.0, 8.8, 9.4], "r²SCAN+rVV10": [7.6, 8.5, 9.2], "optB88-vdW": [7.1, 8.1, 8.8], "RPBE": [8.6, 9.4, 9.9], "range": [1.5, 1.3, 1.1], "range_without_RPBE": [0.9, 0.7, 0.6]}}, "from_the_gas": {"about": "Of an ideal gas that is trapped at every collision, and then either leaves or takes this step, on 15 sites a nm². It assumes a free way to where the path begins, which may be a ready hole in the layer, so the real chance may be orders of magnitude lower.", "collisions_per_site_and_s_at_10_Pa": [4600.0, 4200.0, 3800.0], "log10_chance_per_collision_if_the_way_in_is_free": {"rev-vdW-DF2": [0.0, 0.0, 0.0], "r²SCAN+rVV10": [0.0, 0.0, 0.0], "optB88-vdW": [0.0, 0.0, 0.0], "RPBE": [-28.8, -25.0, -22.3], "range": [28.8, 25.0, 22.3], "range_without_RPBE": [0.0, 0.0, 0.0]}}}, "in_rev-vdW-DF2": {"apart": {"Rh(acac)(cod)*": "Rh to 2 Rh; C to 1 Rh (×3); O to 1 Rh (×2)"}, "along_the_path": {"before": {"eV_against_the_top_on_the_structures_mesh": -0.47, "parting_C2–H3_Å": 1.1, "bonded": "Rh to 2 Rh; C to 1 Rh (×3); O to 1 Rh (×2)"}, "top": {"eV_against_the_top_on_the_structures_mesh": 0.0, "parting_C2–H3_Å": 1.45, "bonded": "Rh to 1 Rh; C to 1 Rh (×4); H to 2 Rh; O to 1 Rh (×2)"}, "after": {"eV_against_the_top_on_the_structures_mesh": -0.36, "parting_C2–H3_Å": 2.23, "bonded": "Rh to 1 Rh; C to 1 Rh (×3); H to 3 Rh; O to 1 Rh (×2)"}}, "at_the_top": {"bonds_to_the_slab_Å": {"Rh1–Rh(s)": [3.05], "C2–Rh(s)": [2.27], "H3–Rh(s)": [1.73, 2.01], "C6–Rh(s)": [2.25], "O7–Rh(s)": [2.12], "C8–Rh(s)": [2.16], "C10–Rh(s)": [2.41], "O15–Rh(s)": [2.18]}, "own_bonds_Å": {"C2–C6": 1.45, "Rh1–O7": 2.13, "C6–O7": 1.35, "C6–C8": 1.46, "C8–C10": 1.43, "C10–C11": 1.51, "Rh1–O15": 2.1, "C10–O15": 1.34, "Rh1–C16": 2.13, "Rh1–C18": 2.11, "C16–C18": 1.42, "C18–C20": 1.52, "C20–C23": 1.54, "Rh1–C26": 2.12, "C23–C26": 1.51, "Rh1–C28": 2.17, "C26–C28": 1.41, "C28–C30": 1.52, "C16–C33": 1.51, "C30–C33": 1.54}, "bader_charge_e": 0.01, "bader_charges_e": {"Rh1": 0.63, "C2": -0.09, "C6": 0.56, "O7": -1.04, "C8": -0.09, "C10": 0.58, "C11": 0.01, "O15": -1.05, "C16": -0.07, "C18": -0.07, "C20": 0.05, "C23": 0.05, "C26": -0.07, "C28": -0.09, "C30": 0.04, "C33": 0.05}, "work_function_eV": {"the_layer_alone": 6.08, "with_it": 4.44}, "wavenumbers_cm-1": "725i 45 50 63 77 89 97 123 164 176 180 193 211 230 246 251 281 288 294 326 335 361 379 388 394 397 424 447 473 495 503 537 557 603 660 674 684 773 783 815 822 824 857 864 870 880 885 897 956 961 972 989 990 992 997 1050 1054 1066 1069 1125 1135 1156 1168 1200 1215 1225 1227 1273 1277 1282 1283 1306 1318 1346 1351 1354 1377 1398 1410 1421 1428 1438 1439 1449 1465 1474 1523 2755 2906 2907 2910 2949 2954 2960 2979 2991 2997 2998 2998 3016 3024 3032 3040 3065 3087", "to_the_nearest_spectators_Å": ["H14–O(l) 2.14", "H31–O(l) 2.33", "H17–O(l) 2.39"], "structure_Å": "Rh1 0.00 0.00 2.71; C2 -4.23 -0.83 2.34; H3 -5.03 -1.40 1.26; H4 -4.04 -1.83 2.76; H5 -5.06 -0.28 2.81; C6 -3.03 -0.07 2.04; O7 -1.86 -0.74 1.99; C8 -3.06 1.38 2.13; H9 -3.99 1.79 2.53; C10 -1.93 2.25 2.27; C11 -2.14 3.52 3.07; H12 -2.10 3.23 4.13; H13 -3.13 3.96 2.87; H14 -1.36 4.25 2.88; O15 -0.65 1.90 2.10; C16 1.89 0.80 3.30; H17 2.07 1.69 2.69; C18 0.95 0.93 4.35; H19 0.45 1.90 4.43; C20 0.94 0.08 5.61; H21 0.63 0.71 6.46; H22 1.96 -0.26 5.84; C23 -0.02 -1.11 5.47; H24 0.26 -1.93 6.16; H25 -1.03 -0.80 5.76; C26 -0.08 -1.64 4.05; H27 -1.00 -2.18 3.79; C28 1.03 -1.85 3.21; H29 0.87 -2.55 2.38; C30 2.48 -1.65 3.62; H31 3.10 -2.40 3.11; H32 2.58 -1.84 4.70; C33 2.98 -0.24 3.26; H34 3.83 0.06 3.90; H35 3.39 -0.26 2.23; Rh(s) 1.22 -0.49 -0.04; Rh(s) -4.11 -0.51 0.11; Rh(s) -5.51 -2.84 -0.06; Rh(s) -1.44 -0.50 -0.08; Rh(s) -2.84 1.93 0.06; Rh(s) -0.14 1.82 -0.02; O(l) -0.14 4.89 1.24; O(l) 3.80 -3.61 1.24; O(l) 3.80 2.55 1.28"}}, "notes": ["In RPBE the reactant lies above the free molecule at this structure, so barriers and rates from that state mean little there."], "doubts": ["The barrier to getting through the layer from the gas has no estimate here, and may be what limits this step."], "run_times": ["a search for a fragment's layers with the learned potential PET-MAD (133 atoms): 1,316 s on 16 vCPUs (AMD EPYC).", "anneals by molecular dynamics, and relaxations with a learned potential, and not DFT (108 atoms): 112 s on one shared H100.", "relaxations with a learned potential, and not DFT (108 atoms): 1 s on one shared H100.", "rev-vdW-DF2 relaxation of a slab in our DFT code, 4 runs (108 atoms): 73 to 109 s each on 16 vCPUs (AMD EPYC).", "rev-vdW-DF2 single point on a slab in our DFT code, with a search for lower electronic states, 4 runs (108 to 143 atoms): 65 to 1,406 s each on 16 vCPUs (AMD EPYC).", "a search for a fragment's poses with the learned potential PET-MAD (135 atoms): 2,110 s on 16 vCPUs (AMD EPYC).", "a search for a step's saddles with the learned potential PET-MAD, 2 runs (135 to 143 atoms): 1,804 to 2,394 s each on 16 vCPUs (AMD EPYC).", "a search for a fragment's poses among spectators with the learned potential PET-MAD (143 atoms): 2,056 s on 16 vCPUs (AMD EPYC).", "rev-vdW-DF2 search for a saddle and its ends in our DFT code, with the learned potential PET-MAD choosing the steps (143 atoms): 2,988 s on 16 vCPUs (AMD EPYC).", "r²SCAN+rVV10 single point on a slab in our DFT code, with a search for lower electronic states, 2 runs (108 to 143 atoms): 341 to 723 s each on 16 vCPUs (AMD EPYC).", "optB88-vdW single point on a slab in our DFT code, with a search for lower electronic states, 2 runs (108 to 143 atoms): 108 to 270 s each on 16 vCPUs (AMD EPYC).", "RPBE single point on a slab in our DFT code, with a search for lower electronic states, 2 runs (108 to 143 atoms): 83 to 454 s each on 16 vCPUs (AMD EPYC, Intel Xeon).", "rev-vdW-DF2 force constants of an adsorbate by finite differences in our DFT code, 6 runs (143 atoms): 1,183 to 6,642 s each on 16 vCPUs (AMD EPYC, Intel Xeon)."]}